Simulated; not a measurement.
{"formula": "TiCr2", "space_group": "P6_3/mmc", "property": "formation and cohesive energy", "units": {"formation energy": "eV per atom", "cohesive energy": "eV per atom"}, "notes": ["The measured volume is a single paper's, mostly at room temperature, and other papers' can differ from it by 1 or 2%.", "These energies are for 0 K, without zero-point motion, and without spin–orbit coupling unless their method names it.", "The starting structure is a measured one from the Crystallography Open Database, with 12 atoms in the primitive cell.", "Each ground state has the lowest of a few collinear magnetic orders, which needn't be the real crystal's.", "A method without structure_from relaxed the crystal itself. Its time sums all of its runs on this crystal, with any search of magnetic orders. A method with structure_from starts from that ground state, whose runs its time leaves out, and so does one with relaxed_again_from, which then relaxes the crystal by its own method. Runs on elements and free atoms, which many crystals share, are mostly left out too. Machines differ, so like runs' times can differ severalfold. K-points are counted before symmetry."], "calculated": {"the local density approximation": [{"method": "LDA", "program": "our DFT code", "notes": ["Its PAW files were made for PBE, and in tests two programs' LDA formation energies typically differed by 0.01 eV per atom, and by 0.02 in oxides."], "values": {"formation energy": -0.09}, "volume_above_measured_percent": -10.3, "magnetic_order": "none", "vCPU_hours": 0.75, "longest_run": "Our DFT code, LDA single point (24 atoms, 160 k-points, spin-polarised, light settings): 37 s on 16 vCPUs (Intel Xeon)"}], "GGAs": [{"method": "AM05", "program": "VASP 6.6.1", "values": {"formation energy": -0.089}, "volume_above_measured_percent": -7.7, "magnetic_order": "none"}, {"method": "BLYP", "program": "our DFT code", "values": {"formation energy": -0.098}, "volume_above_measured_percent": -1.5, "magnetic_order": "none", "vCPU_hours": 0.83, "longest_run": "Our DFT code, BLYP single point (12 atoms, 245 k-points, spin-polarised, light settings): 38 s on 4 vCPUs (AMD EPYC)"}, {"method": "PBE", "program": "our DFT code", "values": {"formation energy": -0.092}, "volume_above_measured_percent": -4.2, "magnetic_order": "none", "vCPU_hours": 0.85, "longest_run": "Our DFT code, PBE single point (24 atoms, 160 k-points, spin-polarised, light settings): 37 s on 16 vCPUs (AMD EPYC)"}, {"method": "PBEsol", "program": "our DFT code", "values": {"formation energy": -0.093}, "volume_above_measured_percent": -7.6, "magnetic_order": "none", "vCPU_hours": 0.91, "longest_run": "Our DFT code, PBEsol single point (24 atoms, 160 k-points, spin-polarised, light settings): 37 s on 16 vCPUs (Intel Xeon)"}, {"method": "revPBE", "program": "our DFT code", "values": {"formation energy": -0.082}, "volume_above_measured_percent": -2.7, "magnetic_order": "none", "vCPU_hours": 0.92, "longest_run": "Our DFT code, revPBE single point (24 atoms, 160 k-points, spin-polarised, light settings): 40 s on 16 vCPUs (Intel Xeon)"}, {"method": "RPBE", "program": "our DFT code", "values": {"formation energy": -0.077}, "volume_above_measured_percent": -2.1, "magnetic_order": "none", "vCPU_hours": 0.78, "longest_run": "Our DFT code, RPBE single point (12 atoms, 245 k-points, spin-polarised, light settings): 42 s on 4 vCPUs (AMD EPYC)"}], "GGAs with dispersion forces": [{"method": "BEEF-vdW", "program": "VASP 6.6.1", "values": {"formation energy": -0.062}, "volume_above_measured_percent": -3.9, "magnetic_order": "none"}, {"method": "optB86b-vdW", "program": "VASP 6.6.1", "values": {"formation energy": -0.087}, "volume_above_measured_percent": -6.3, "magnetic_order": "none"}, {"method": "optB88-vdW", "program": "VASP 6.6.1", "values": {"formation energy": -0.092}, "volume_above_measured_percent": -5.2, "magnetic_order": "none"}, {"method": "PBE+D3", "program": "our DFT code", "values": {"formation energy": -0.09}, "volume_above_measured_percent": -7.3, "magnetic_order": "none", "vCPU_hours": 1.0, "longest_run": "Our DFT code, PBE+D3 single point (24 atoms, 160 k-points, spin-polarised, light settings): 46 s on 16 vCPUs (Intel Xeon)"}, {"method": "rev-vdW-DF2", "program": "VASP 6.6.1", "values": {"formation energy": -0.089}, "volume_above_measured_percent": -6.2, "magnetic_order": "none"}, {"method": "revPBE+D3", "program": "our DFT code", "values": {"formation energy": -0.084}, "volume_above_measured_percent": -8.7, "magnetic_order": "none", "vCPU_hours": 0.86, "longest_run": "Our DFT code, revPBE+D3 single point (24 atoms, 160 k-points, spin-polarised, light settings): 34 s on 16 vCPUs (AMD EPYC)"}, {"method": "rVV10", "program": "VASP 6.6.1", "values": {"formation energy": -0.082}, "volume_above_measured_percent": -3.2, "magnetic_order": "none"}, {"method": "vdW-DF-cx", "program": "VASP 6.6.1", "values": {"formation energy": -0.087}, "volume_above_measured_percent": -7.3, "magnetic_order": "none"}, {"method": "vdW-DF2", "program": "VASP 6.6.1", "values": {"formation energy": -0.079}, "volume_above_measured_percent": 0.1, "magnetic_order": "none"}, {"method": "vdW-DF3-opt2", "program": "VASP 6.6.1", "values": {"formation energy": -0.089}, "volume_above_measured_percent": -6.5, "magnetic_order": "none"}], "meta-GGAs": [{"method": "LAK", "program": "VASP 6.6.1", "values": {"formation energy": 0.228}, "volume_above_measured_percent": 12.1, "magnetic_order": "antiferromagnetic", "notes_on_the_results": {"notes": ["Its formation energy is from ω-Ti (space group P6/mmm, ferrimagnetic in LAK, unlike the real metal; LAK puts this form 16 meV per atom lower than hcp Ti) and antiferromagnetic bcc Cr (space group Im-3m)."]}}, {"method": "MS2", "program": "VASP 6.6.1", "values": {"formation energy": 0.061}, "volume_above_measured_percent": -6.3, "magnetic_order": "none"}, {"method": "OFR2", "program": "VASP 6.6.1", "notes": ["In our tests this functional took one or more elements, which it isn't run on, to energies that seem too low by over 0.1 eV per atom. A compound could do the same."], "values": {"formation energy": -0.057}, "volume_above_measured_percent": -6.8, "magnetic_order": "none"}, {"method": "revTPSS", "program": "VASP 6.6.1", "notes": ["In our tests this functional took one or more elements, which it isn't run on, to energies that seem too low by over 0.1 eV per atom. A compound could do the same."], "values": {"formation energy": -0.057}, "volume_above_measured_percent": -6.7, "magnetic_order": "none"}, {"method": "r²SCAN", "program": "our DFT code", "values": {"formation energy": 0.103, "cohesive energy": 3.78}, "volume_above_measured_percent": -5.7, "magnetic_order": "none", "vCPU_hours": 5.2, "longest_run": "Our DFT code, r²SCAN single point (12 atoms, 245 k-points, spin-polarised, light settings): 6.4 min on 4 vCPUs (AMD EPYC)", "notes_on_the_results": {"notes": ["Its formation energy is from ω-Ti (space group P6/mmm, lower in r²SCAN than its usual form) and antiferromagnetic bcc Cr (space group Im-3m)."]}}, {"method": "r²SCAN", "program": "VASP 6.6.1", "values": {"formation energy": 0.101, "cohesive energy": 3.77}, "volume_above_measured_percent": -5.6, "magnetic_order": "none", "notes_on_the_results": {"notes": ["Its formation energy is from ω-Ti (space group P6/mmm, lower in r²SCAN than its usual form) and antiferromagnetic bcc Cr (space group Im-3m)."]}}, {"method": "r²SCAN+D3", "program": "our DFT code", "values": {"formation energy": 0.085}, "volume_above_measured_percent": -7.1, "magnetic_order": "none", "vCPU_hours": 3.6, "longest_run": "Our DFT code, r²SCAN+D3 single point (12 atoms, 245 k-points, spin-polarised, light settings): 2.7 min on 4 vCPUs (AMD EPYC)"}, {"method": "r²SCAN+D4", "program": "our DFT code", "values": {"formation energy": 0.1}, "volume_above_measured_percent": -6.3, "magnetic_order": "none", "vCPU_hours": 3.8, "longest_run": "Our DFT code, r²SCAN+D4 single point (12 atoms, 245 k-points, spin-polarised, light settings): 6.1 min on 4 vCPUs (AMD EPYC)"}, {"method": "r²SCAN+rVV10", "program": "our DFT code", "values": {"formation energy": 0.092, "cohesive energy": 4.04}, "volume_above_measured_percent": -6.4, "magnetic_order": "none", "vCPU_hours": 3.9, "longest_run": "Our DFT code, r²SCAN+rVV10 relaxation (24 atoms, 120 k-points, spin-polarised, 8 steps): 2.2 min on 16 vCPUs (Intel Xeon)", "notes_on_the_results": {"notes": ["Its formation energy is from ω-Ti (space group P6/mmm, lower in r²SCAN+rVV10 than its usual form) and antiferromagnetic bcc Cr (space group Im-3m)."]}}, {"method": "SCAN", "program": "VASP 6.6.1", "values": {"formation energy": 0.086}, "volume_above_measured_percent": -6.6, "magnetic_order": "none", "notes_on_the_results": {"notes": ["Its formation energy is from ω-Ti (space group P6/mmm, ferrimagnetic in SCAN, unlike the real metal; SCAN puts this form 27 meV per atom lower than hcp Ti) and antiferromagnetic bcc Cr (space group Im-3m)."]}}], "hybrid functionals": [{"method": "HSE06", "program": "our DFT code", "values": {"formation energy": 0.268}, "volume_above_measured_percent": 17.7, "magnetic_order": "ferrimagnetic", "vCPU_hours": 14, "longest_run": "Our DFT code, HSE06 relaxation (12 atoms, 100 k-points, spin-polarised, 9 steps): 18 min on 16 vCPUs (Intel Xeon)", "notes_on_the_results": {"notes": ["Its formation energy is from ω-Ti (space group P6/mmm, ferrimagnetic in the lowest state that our search found in HSE06, unlike the real metal; HSE06 puts this form 38 meV per atom lower than hcp Ti) and antiferromagnetic bcc Cr (space group Im-3m)."]}}, {"method": "HSE06+D3", "program": "our DFT code", "values": {"formation energy": 0.539}, "volume_above_measured_percent": -8.9, "magnetic_order": "ferrimagnetic", "vCPU_hours": 15, "longest_run": "Our DFT code, HSE06+D3 relaxation (12 atoms, 100 k-points, spin-polarised, 8 steps): 18 min on 16 vCPUs (Intel Xeon)", "notes_on_the_results": {"notes": ["Its formation energy is from ω-Ti (space group P6/mmm, ferrimagnetic in the lowest state that our search found in HSE06+D3, unlike the real metal; HSE06+D3 puts this form 37 meV per atom lower than hcp Ti) and antiferromagnetic bcc Cr (space group Im-3m)."]}}, {"method": "HSEsol", "program": "our DFT code", "values": {"formation energy": 0.508}, "volume_above_measured_percent": -7.5, "magnetic_order": "ferrimagnetic", "vCPU_hours": 12, "longest_run": "Our DFT code, HSEsol relaxation (12 atoms, 100 k-points, spin-polarised, 7 steps): 10 min on 16 vCPUs (AMD EPYC)", "notes_on_the_results": {"notes": ["Its formation energy is from ω-Ti (space group P6/mmm, ferrimagnetic in the lowest state that our search found in HSEsol, unlike the real metal; HSEsol puts this form 27 meV per atom lower than hcp Ti) and antiferromagnetic bcc Cr (space group Im-3m)."]}}, {"method": "r²SCAN0", "program": "our DFT code", "values": {"formation energy": 0.253}, "volume_above_measured_percent": 21.2, "magnetic_order": "ferrimagnetic", "vCPU_hours": 39, "longest_run": "Our DFT code, r²SCAN0 relaxation (12 atoms, 75 k-points, spin-polarised, 8 steps): 42 min on 16 vCPUs (Intel Xeon)", "notes_on_the_results": {"notes": ["Its formation energy is from ω-Ti (space group P6/mmm, ferrimagnetic in the lowest state that our search found in r²SCAN0, unlike the real metal; r²SCAN0 puts this form 99 meV per atom lower than hcp Ti) and antiferromagnetic bcc Cr (space group Im-3m)."]}}]}, "without_a_value": [{"methods": ["PBE+U in our DFT code"], "why": "Our set-up doesn't run it: PBE+U's Hubbard U and elements' energies were fitted to oxides, and don't hold in an alloy."}]}